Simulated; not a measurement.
{"subject": "Diffusion of one C adatom on Ta(100)", "series": ["Adatoms on Ta(100), in which the adatom changes", "C adatoms on metals' bcc (100) faces, in which the substrate's metal changes"], "substrate": "The cell has Ta₉₆ and one adatom, in 13.18 × 13.18 Å at 90°, and is 23.7 Å high. It was cut from the bcc crystal (a = 3.294 Å in r²SCAN+rVV10), and its lowest 32 atoms are held. The clean slab was relaxed in each semilocal method, also from one random shake, which found nothing lower by over 0.02 eV. No other reconstruction was tried, whatever the real face does.", "method": {"r²SCAN+rVV10": "Plane-wave PAW in the DFT code, with a cutoff of 450 eV (the middle of a smooth one), 3 × 3 k-points centred on Γ, Gaussian smearing of 0.15 eV extrapolated to zero, and a dipole correction. Sites and saddles were run without spin, unless a test of each found a lower magnetic state. Each site and saddle is converged to 0.03 eV/Å on DFT's own forces, and each saddle's DFT curvature along its path is negative or nearly zero, unless a doubt says otherwise. Forces had an SCF tolerance of 1e-6 eV an atom, which is looser than the default. Each energy had the default, and the program's search for lower electronic states.", "PBEsol": "Converged in the same way at its own lattice constant (-0.4%), with a cutoff of 420 eV. Its points began at r²SCAN+rVV10's, and it had no search of its own for other sites or paths.", "RPBE": "Converged in the same way at its own lattice constant (+1.4%), with a cutoff of 420 eV. Its points began at r²SCAN+rVV10's, and it had no search of its own for other sites or paths.", "search": "The learned potential PET-MAD-S v1.6.0, corrected to this case's 13 r²SCAN+rVV10 points, proposed the structures. From 5 unlike places it found 2 sites and traced 2 paths between sites. Exchange with the surface's atoms isn't covered. Every energy here is DFT's, but which sites a saddle joins, and the stability of each point in other directions, rest on that corrected potential.", "left_out": "The energies have no zero-point or thermal part, and no spin–orbit coupling. The cell is neutral, and the surface has no defects but those named."}, "known_errors": ["Against 87 measured barriers on flat faces, mostly of metals, r²SCAN+rVV10's median error is 26% (0.08 eV), more often too high than too low, which misses our mark of 20%. Between cases that share an adatom or a substrate and differ by over 0.1 eV, it has the right order in 169 of 186 pairs, with a mean error of 47% of the mean difference. The measurements have errors too, and those of different laboratories sometimes differ severalfold. On the 67 that all three have, the median errors are 25% in r²SCAN+rVV10, 26% in PBEsol and 19% in RPBE.", "Against 26 measured adsorption energies of metal atoms, nearly all on metals, r²SCAN+rVV10's median error is 26% (0.53 eV; always guessing the measured median gives 15%), and it binds too strongly in 21. That misses our mark of 10%.", "A harder search from other starts, begun on another potential, was made for 24 random cases of this sort. It changed none of 31 barriers by over 0.03 eV, and 2 more had a value in only one of the searches. Rearranged structures are only met by chance, and it met one over 0.1 eV below the usual search's lowest in 1 of those cases. In one its lowest site was 1.6 eV (20%) higher.", "In 15 random cases on flat metals, two more layers with a finer k-mesh and more vacuum changed barriers by a mean of 0.01 eV (2% of their mean size) and at most 0.03 eV, and adsorption energies by a mean of 0.04 eV (1% or less of their mean size) and at most 0.14 eV. In 1 case the larger cell gave no barrier. In one more the two cells' lowest sites were unlike structures, 2.8 eV apart.", "In 11 random cases on flat metals, a wider cell changed barriers by a mean of 0.01 eV (3% of their mean size) and at most 0.07 eV, and adsorption energies by a mean of 0.04 eV (1% of their mean size) and at most 0.11 eV. In one more the two cells' lowest sites were unlike structures, 1.1 eV apart."], "meanings": "An adsorption energy is from the clean slab and the free atom, and is negative where the atom binds. A barrier for hopping is the highest saddle on the lowest route that was found from the adatom's lowest site to a copy of it, less that site's energy. A structure counts as rearranged, and not as a site, if an atom of the slab has left its place, or if the adatom lies over 2 Å below where it would touch the slab from above (by covalent radii).", "energies_eV": {"barrier for hopping, in the easiest direction": {"r²SCAN+rVV10": 1.981, "PBEsol": 2.007, "RPBE": 1.81}, "adsorption energy": {"r²SCAN+rVV10": -9.578, "PBEsol": -10.042, "RPBE": -8.983}}, "agreement_between_methods": ["The barrier for hopping spans 0.197 eV among these 3 methods, or 10% of their mean size.", "The adsorption energy spans 1.059 eV among these 3 methods, or 11% of their mean size.", "They agree on the sign of each energy that more than one of them gives."], "rates_per_second": {"about": "At 25, 100, 250 and 400 °C, for crossing one copy of that saddle from the site that its barrier counts from, by transition-state theory with no tunnelling or recrossing. Every method takes r²SCAN+rVV10's prefactors, which treat the adatom alone, on a held slab, as a quantum harmonic oscillator. The prefactors haven't been checked against measurements, and an error of 0.1 eV in a barrier changes a rate 49-fold at 25 °C and 5.6-fold at 400 °C.", "hopping, in the easiest direction": {"prefactor": "1.2e13, 1.2e13, 1.2e13, 1.2e13 (from vibrations of 15.1, 15.1 and 15.9 THz at the site, and 14.8 and 21.3 THz across the saddle)", "r²SCAN+rVV10": "3.9e-21, 2.1e-14, 9.5e-7, 1.7e-2", "PBEsol": "1.4e-21, 9.2e-15, 5.4e-7, 1.1e-2", "RPBE": "3.1e-18, 4.2e-12, 4.2e-5, 3.2e-1", "fastest_over_slowest": "2.1e3, 4.6e2, 79, 30"}}, "routes_in_r²SCAN+rVV10": {"barrier for hopping, in the easiest direction": "Routes of this height span the whole plane. On the corrected potential one of them has 2 moves, of 1.8 and 1.6 Å, and advances by (3.3, 0.0) Å."}, "sites_and_saddles_in_r²SCAN+rVV10": {"lowest site": {"place": "a fourfold hollow", "nearest_neighbours_A": "4 Ta at 2.20, 1 Ta at 2.31", "height_over_the_clean_slab's_outermost_atom_A": 0.61, "most_displaced_atom_of_the_slab": "Ta, by 0.24 Å", "adatom's_Bader_charge_e": -1.85, "adatom's_Hirshfeld_moment_muB": 0.0, "change_in_the_work_function_eV": -0.05, "atoms_around_the_adatom_A": "C 0.00 0.00 0.00; Ta 1.51 -1.51 -0.52; Ta 1.51 1.51 -0.52; Ta -1.51 -1.51 -0.52; Ta -1.51 1.51 -0.52; Ta 0.00 0.00 -2.31; Ta 0.00 -3.27 -2.06; Ta -3.27 0.00 -2.06; Ta 3.27 0.00 -2.06; Ta 0.00 3.27 -2.06"}, "saddle of the hop": {"energy_over_the_lowest_site_eV": 1.981, "place": "0.6 Å from a bridge", "nearest_neighbours_A": "2 Ta at 2.02, 1 Ta at 2.11", "height_over_the_clean_slab's_outermost_atom_A": 0.41, "most_displaced_atom_of_the_slab": "Ta, by 0.33 Å", "adatom's_Bader_charge_e": -1.6, "adatom's_Hirshfeld_moment_muB": 0.0, "change_in_the_work_function_eV": 0.05, "adatom's_rough_share_of_the_motion_along_the_path": 0.7, "atoms_around_the_adatom_A": "C 0.00 0.00 0.00; Ta -1.88 0.72 -0.22; Ta 1.88 0.72 -0.22; Ta 0.00 -1.07 -1.82; Ta 0.00 2.19 -1.78; Ta -1.64 -2.74 -0.43; Ta 1.64 -2.74 -0.43; Ta 1.65 0.57 -3.46; Ta -1.65 0.57 -3.46; Ta -3.30 -1.06 -1.84; Ta 3.30 -1.06 -1.84"}, "other site 1": {"energy_over_the_lowest_site_eV": 1.819, "place": "a bridge", "nearest_neighbours_A": "2 Ta at 2.00, 1 Ta at 2.12, 1 Ta at 2.31", "height_over_the_clean_slab's_outermost_atom_A": 0.22, "most_displaced_atom_of_the_slab": "Ta, by 0.46 Å", "adatom's_Bader_charge_e": -1.69, "adatom's_Hirshfeld_moment_muB": 0.0, "change_in_the_work_function_eV": 0.04, "atoms_around_the_adatom_A": "C 0.00 0.00 0.00; Ta -1.97 0.32 0.06; Ta 1.97 0.32 0.06; Ta 0.00 -1.47 -1.53; Ta 0.00 1.74 -1.52; Ta 1.65 -3.24 -0.23; Ta -1.65 -3.24 -0.23; Ta 1.64 0.13 -3.26; Ta -1.64 0.13 -3.26; Ta -1.70 3.44 -0.22; Ta 1.70 3.44 -0.22; Ta 3.29 -1.50 -1.63; Ta -3.29 -1.50 -1.63; Ta 3.34 1.82 -1.71; Ta -3.34 1.82 -1.71"}}, "clean_surface": {"work_function_eV": {"r²SCAN+rVV10": 3.9, "PBEsol": 3.87, "RPBE": 3.62}, "top_layer's_d_band_centre_from_the_Fermi_level_eV": {"r²SCAN+rVV10": {"Ta": 0.92}}}, "free_atom": {"moment_muB": {"r²SCAN+rVV10": 2.0, "PBEsol": 2.0, "RPBE": 2.0}}, "run_times": ["r²SCAN+rVV10 relaxation of a bulk metal in the DFT code (1 atoms): 12 s on 8 vCPUs (AMD EPYC).", "r²SCAN+rVV10 relaxation of a clean slab (96 atoms): 1,426 s on 16 vCPUs (AMD EPYC).", "search for sites and paths on the learned potential PET-MAD-S v1.6.0 (97 atoms): 111 s on 8 vCPUs (Intel Xeon).", "r²SCAN+rVV10 single points that steer the search in the DFT code (97 atoms): 24 s on one H100.", "search for sites and paths on the learned potential PET-MAD-S v1.6.0, corrected to the DFT points so far, 3 runs (97 atoms): 113 to 233 s each on 8 vCPUs (Intel Xeon).", "r²SCAN+rVV10 points that settle a minimum, and its search for lower states, in the DFT code, 2 runs (97 atoms): 77 to 89 s each on one H100.", "r²SCAN+rVV10 points that settle a saddle, and its search for lower states, in the DFT code (97 atoms): 105 s on one H100.", "r²SCAN+rVV10 single point of a clean slab, with the search for lower states, in the DFT code (96 atoms): 3,203 s on 16 vCPUs (AMD EPYC).", "r²SCAN+rVV10 states of a free atom in the DFT code (1 atoms): 32 s on 8 vCPUs (AMD EPYC).", "r²SCAN+rVV10 single points for the adatom's vibrations in the DFT code, 2 runs (97 atoms): 30 to 32 s each on one H100.", "PBEsol relaxation of a bulk metal in the DFT code (1 atoms): 8 s on 8 vCPUs (AMD EPYC).", "PBEsol relaxation of a clean slab, 2 runs (96 atoms): 50 to 502 s each on 16 vCPUs (AMD EPYC).", "PBEsol single point of a clean slab, with the search for lower states, in the DFT code (96 atoms): 601 s on 16 vCPUs (AMD EPYC).", "PBEsol states of a free atom in the DFT code (1 atoms): 39 s on 8 vCPUs (AMD EPYC).", "PBEsol points that settle a minimum, and its search for lower states, in the DFT code (97 atoms): 35 s on one H100.", "PBEsol points that settle a saddle, and its search for lower states, in the DFT code (97 atoms): 57 s on one H100.", "RPBE relaxation of a bulk metal in the DFT code (1 atoms): 9 s on 8 vCPUs (AMD EPYC).", "RPBE relaxation of a clean slab, 2 runs (96 atoms): 108 to 612 s each on 16 vCPUs (AMD EPYC, Intel Xeon).", "RPBE single point of a clean slab, with the search for lower states, in the DFT code (96 atoms): 774 s on 16 vCPUs (Intel Xeon).", "RPBE states of a free atom in the DFT code (1 atoms): 84 s on 8 vCPUs (AMD EPYC 9755).", "RPBE points that settle a minimum, and its search for lower states, in the DFT code (97 atoms): 45 s on one H100.", "RPBE points that settle a saddle, and its search for lower states, in the DFT code (97 atoms): 45 s on one H100."]}